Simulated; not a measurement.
{"formula": "Ti8PdAg3", "space_group": "P4/mmm", "property": "relaxed structure and formation energy", "method": {"name": "r²SCAN", "program": "dft", "known_error": "On alloys and other crystals with few anions or none in our tests, it missed measured formation enthalpies by 0.05 eV per atom and volumes by 1.5% on average. Its competing phases and elements may have used any of our builds. Put on one zero, their energies agreed within 0.13 meV per atom in nine of ten, but about one magnetic run in fifty ended in another state."}, "notes": ["A learned potential took the relaxation's first steps, and DFT finished it. No distortion of lower symmetry was looked for, except any that an order of spins or orbitals brings, so the crystal may be unstable against one.", "The hull is built from a list of measured and predicted phases of these elements, in the same method. Most of those were relaxed by a learned potential and then loosely by DFT, which in a few left the potential's cell as it was.", "In our tests the cohesive energies of 22 transition metals missed by 0.4 eV per atom on average, and a compound carries its elements' errors in proportion.", "The states at the Fermi level are averaged over about 0.1 eV.", "A label such as Ti1 counts that element's sites, in the structure's order.", "The formation energy is relative to ω-Ti (lower in r²SCAN than its usual form), fcc Pd (ferromagnetic in r²SCAN, unlike the real metal; the moments lower that metal by about 10 meV per Pd atom) and fcc Ag.", "Our list of phases has no other structure of this formula, so none was compared."], "values": {"formation_energy_eV_per_atom": -0.143, "energy_above_hull_meV_per_atom": 3, "cohesive_energy_eV_per_atom": 4.32, "band_gap_eV": 0.0, "states_at_fermi_level_per_eV_per_atom": 0.54, "unenhanced_sommerfeld_coefficient_mJ_per_K2_per_mol_of_atoms": 1.28, "density_g_per_cm3": 6.69, "volume_Å3_per_atom": 16.82, "magnetic_order": "none", "dimensions_of_bonding": 3, "is_polar": false, "nearest_neighbours_Å": {"Ti–Pd": 2.78, "Ti–Ti": 2.79, "Ti–Ag": 2.91}, "neighbours": {"Ti1, Ti2 and Ti4": "8 Ti at 2.79 to 2.94 Å and 4 Ag at 2.91 to 2.92 Å [cuboctahedron]", "Ti3": "4 Pd at 2.78 Å and 8 Ti (4 at 2.80 and 4 at 2.94 Å) [cuboctahedron]", "Pd": "8 Ti at 2.78 Å and 4 Pd at 2.94 Å [cuboctahedron]", "Ag1 and Ag2": "8 Ti at 2.91 to 2.92 Å and 4 Ag at 2.94 Å [cuboctahedron]"}, "lowest_mixture_of_other_formulas": [{"formula": "Ti2Ag", "space_group": "I4/mmm", "share_of_atoms": 0.75, "formation_energy_eV_per_atom": -0.043, "structure_is_from": "the Materials Project"}, {"formula": "Ti2Pd", "space_group": "I4/mmm", "share_of_atoms": 0.25, "formation_energy_eV_per_atom": -0.453, "structure_is_from": "the Materials Project"}], "energy_above_that_mixture_meV_per_atom": 3}, "structure": {"cell": {"a": 2.935, "c": 23.42}, "sites": [["Ti", "2g", 0, 0, 0.1589], ["Ti", "2g", 0, 0, 0.3332], ["Ti", "2h", 0.5, 0.5, 0.0787], ["Ti", "2h", 0.5, 0.5, 0.4127], ["Pd", "1a", 0, 0, 0], ["Ag", "1b", 0, 0, 0.5], ["Ag", "2h", 0.5, 0.5, 0.2458]], "relaxed_in": "r²SCAN", "before_relaxation": {"source": "a guess, made by putting other elements into another crystal's structure, and relaxing or resizing it with learned potentials", "space_group": "P4/mmm", "cell": {"a": 2.975, "c": 22.868}, "sites": [["Ti", "2g", 0, 0, 0.1585], ["Ti", "2g", 0, 0, 0.3322], ["Ti", "2h", 0.5, 0.5, 0.0774], ["Ti", "2h", 0.5, 0.5, 0.4125], ["Pd", "1a", 0, 0, 0], ["Ag", "1b", 0, 0, 0.5], ["Ag", "2h", 0.5, 0.5, 0.2453]]}}, "notes_on_the_results": {"notes": ["The relaxed crystal is itself among the listed phases, one built by analogy with a form of Ti₈NiCu₃.", "No lower state came from starting with parallel spins."]}, "run_times": {"relaxation_and_ground_state": ["The learned potential PET-MAD, first guess at the structure, which DFT may not use (12 atoms): 13 s on 4 vCPUs (AMD EPYC).", "r²SCAN single point, 5 runs (12 atoms): from 14 s (144 k-points, light settings) to 26 s (576 k-points) on 4 vCPUs (AMD EPYC), summing to 99 s.", "r²SCAN relaxation, 2 runs (12 atoms): 12 s (196 k-points, 6 steps) and 16 s (576 k-points, 4 steps) on 16 vCPUs (AMD EPYC).", "r²SCAN single point with band energies (12 atoms, 242 k-points, bands at 126 k-points): 14 s on 16 vCPUs (AMD EPYC).", "Together these used 19 vCPU-minutes."]}}